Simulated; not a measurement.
{"formula": "GdZn12", "space_group": "I4/mmm", "property": "Mössbauer parameters", "of": {"nucleus": "155Gd"}, "method": {"name": "r²SCAN", "program": "dft", "known_error": "In our tests its isomer shifts missed 17 measured ones by 0.02 mm/s on average, of a range of 0.7."}, "notes": ["The parameters are for atoms at rest. Velocities are for the γ ray of 86.5 keV.", "The isomer shift is against a source in SmPd₃, from the density at the nucleus by a straight line that is fitted to the measured shifts of 17 sites. Thirteen of those sites are in closely related silicides, and none is in an oxide. In our tests on three metals, Vzz was 0.4 to 1.6 times the measured one.", "Spin–orbit coupling is left out, which can move the gradients at and beside Gd. In our tests it moved some heavy elements' by next to nothing, and Bi's in Bi₂Se₃ by over half.", "The remaining notes are on the crystal's structure and ground state.", "r²SCAN can choose the wrong magnetic order in a metal."], "caution": "Some of these results are doubtful; see the notes after them.", "structure": {"cell": {"a": 8.777, "c": 5.121}, "sites": [["Gd", "2a", 0, 0, 0], ["Zn", "8f", 0.25, 0.25, 0.25], ["Zn", "8i", 0.355, 0, 0], ["Zn", "8j", 0.2809, 0.5, 0]], "relaxed_in": "r²SCAN", "starting_structure": "a calculated one from the Open Quantum Materials Database"}, "values": {"sites": {"Gd": {"isomer_shift_mm_per_s": 0.61, "quadrupole_coupling_mm_per_s": null}}}, "ground_state": {"method": "r²SCAN", "program": "dft", "energy_above_hull_meV_per_atom": 6, "magnetic_order": "antiferromagnetic"}, "notes_on_the_results": {"notes": ["At Gd the quadrupole coupling comes out as 0.90 mm/s in size. That isn't given as a value, since a coarser mesh of k-points changes it by 0.48 mm/s.", "No hyperfine field is given, since in our tests at Eu and Gd its contact part was 3 to 8 times the whole measured field."]}, "run_times": {"this_property": ["r²SCAN single point with electric field gradients, 2 runs (26 atoms, spin-polarised): 1.8 min (128 k-points) and 4.3 min (250 k-points) on 16 vCPUs."]}}